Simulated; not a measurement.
{"formula": "Zr5Mn4Al", "space_group": "Pmmm", "property": "magnetic moments under pressure", "method": {"name": "r²SCAN, from cells of slightly less and more volume with the shape and atoms relaxed, at 0 K", "program": "dft", "known_error": "In our tests of r²SCAN on three strongly magnetic metals, the net moment's fall with pressure was within 12% of the measured one in two of them, but three times too small in YFe₂, and in 29 crystals whose d ln m/d ln V was 1 or more, another meta-GGA found no magnetic order in half, and typically differed by a factor of two in the rest."}, "notes": ["r²SCAN can give V, Cr or Mn moments that are too large, or that the real metal lacks, and may then make it far too soft. In one test, on ten metals in which a third or more of the atoms were of those elements and had at least 1 μB, three bulk moduli were 24 to 43% below the measured ones, and the rest within 18%.", "The remaining notes are on the crystal's structure and ground state.", "r²SCAN can give a metal moments that are too large, or that the real one lacks, and can choose the wrong order.", "r²SCAN's large moments on Mn made several metals' volumes over 5% too large in our tests."], "caution": "The crystal's structure or ground state is in some doubt; see the notes after the results.", "structure": {"cell": {"a": 3.072, "b": 4.06, "c": 15.172}, "sites": [["Zr", "1a", 0, 0, 0], ["Zr", "2q", 0, 0, 0.1989], ["Zr", "2q", 0, 0, 0.3991], ["Mn", "2t", 0.5, 0.5, 0.1003], ["Mn", "2t", 0.5, 0.5, 0.2959], ["Al", "1h", 0.5, 0.5, 0.5]], "relaxed_in": "r²SCAN", "starting_structure": "a guess, made by putting other elements into a known structure and scaling its cell"}, "values": {"log_moment_slope_with_log_volume": 0.65, "hydrostatic_bulk_modulus_GPa": 90.5}, "ground_state": {"method": "r²SCAN", "program": "dft", "energy_above_hull_meV_per_atom": 120, "magnetic_order": "antiferromagnetic"}, "notes_on_the_results": {"notes": ["With 2% less and more volume (steps of 0.02 in ln V), and the shape and atoms relaxed, in the same magnetic order, the pressure changes by +1.88 and −1.74 GPa, which is a bulk modulus of 90.5 GPa. Each 1% of volume changes a by 0.33%, b by 0.35% and c by 0.32%.", "The integral of the spin density's size, which is 1.72 μB per atom, changes by −1.31% when squeezed and by +1.28% when stretched, so d ln m/d ln V is 0.65.", "The remaining notes are on the crystal's structure and ground state.", "The crystal's relaxation began in space group P4/mmm with 10 atoms in the primitive cell, and didn't keep that symmetry.", "Another structure of this formula, one built by analogy in space group P4/m, lies 22 meV per atom below the crystal.", "Against the structure on which the magnetic orders were first compared, the lowest one's relaxation strains the crystal by up to 15.9%."]}, "run_times": {"this_property": ["r²SCAN relaxation in a fixed cell, 8 runs (20 atoms, 240 k-points, spin-polarised): from 48 s (2 steps) to 98 s (3 steps) on 16 vCPUs (AMD EPYC), summing to 9.5 min."]}}